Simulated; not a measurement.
{"formula": "Hf2Ir3Zn2", "space_group": "C2/m", "property": "orbital make-up of the electronic states", "method": {"name": "r²SCAN, with Löwdin's projections of the states", "program": "our DFT code", "known_error": "In our tests on 61 crystals, our DFT code and VASP agreed within 0.05 eV on a centre and 1 point on a share nine times in ten, but another choice of orbitals often changes a share by 10 to 60% of itself, and typically moves a centre by 0.1 eV, or by 0.3 for an early metal's d and 0.7 for a metal's p."}, "notes": ["Our DFT code projects the states on free atoms' orbitals, made orthogonal by Löwdin's method, and our own script averages over energy, so counts and shares are approximate.", "A shell's centre is the mean energy of the middle 80% of its filled states, over all its element's atoms, and its marks are the means around their 10% and 90% points. Its count includes its share of the bonds, so a formally empty shell has one too.", "In our tests against measurement (in arXiv:1505.05245 and arXiv:2007.11150), r²SCAN put the d states of Zn and Cd 1.6 to 3.2 eV too high.", "Energies are from the Fermi level, and states are counted down to −12 eV, or −17 for Hf 5d and Zn 3d. A shell may have gaps between its marks, so its centre is a mean and needn't be a level. Weight in a distant band can pull a mark far out, and the centre too.", "Densities of states are of both spins, and are converged to about 5%, except beside narrow peaks and in dips. Those at the Fermi level are averaged over about 0.1 eV, so beside a steep edge they take in its tail.", "The rest of the states lies in shells that aren't named, such as most elements' outer s, or in no orbital, as between the atoms. Most metals' empty p shells aren't projected on, so their neighbours' counts and shares take in part of that weight.", "These states are calculated without spin–orbit coupling, which would split Hf 5d and Ir 5d."], "values": {"filled_shells": {"Hf 5d": {"electrons_per_atom": 3.1, "centre_eV": -3.25, "lower_mark_eV": -5.9, "upper_mark_eV": -0.8}, "Ir 5d": {"electrons_per_atom": 8.1, "centre_eV": -2.97, "lower_mark_eV": -5.1, "upper_mark_eV": -1.2}, "Zn 3d": {"electrons_per_atom": 9.9, "centre_eV": -7.29, "lower_mark_eV": -7.7, "upper_mark_eV": -6.6}}, "states_at_the_fermi_level_per_eV_per_atom": 0.4, "mean_states_per_eV_per_atom_in_ranges_from_the_fermi_level": {"−1.5 to 0 eV": 0.54, "−0.3 to 0 eV": 0.42, "0 to 0.3 eV": 0.33, "0 to 1.5 eV": 0.34}, "shares_at_the_fermi_level_percent": {"Ir 5d": 34, "Hf 5d": 31, "Zn 3d": 1, "the rest": 34}, "states_at_the_fermi_level_per_eV_per_atom_of_its_element": {"Hf 5d": 0.43, "Ir 5d": 0.32, "Zn 3d": 0.012}}, "structure": {"cell": {"a": 7.876, "b": 4.526, "c": 7.457, "beta": 120.78}, "sites": [["Hf", "4i", 0.2525, 0, 0.8341], ["Ir", "2a", 0, 0, 0], ["Ir", "4i", 0.4607, 0, 0.262], ["Zn", "4i", 0.198, 0, 0.4003]], "relaxed_in": "r²SCAN", "starting_structure": "a calculated one from the Alexandria database"}, "ground_state": {"method": "r²SCAN", "program": "our DFT code", "energy_above_hull_meV_per_atom": 87, "magnetic_order": "none"}, "notes_on_the_results": {"notes": ["Within 1.5 eV of the Fermi level the density of states, per eV and atom and averaged over about 0.1 eV, is highest (0.91) at the lower end of that range. Within 1.5 eV of the Fermi level it is lowest (0.18) at +0.45 eV."]}, "run_times": {"this_property": ["Our DFT code, r²SCAN single point with density of states (7 atoms, 10×10×10 k-mesh, 18×18×18 k-mesh for the density of states): 60 s on 16 vCPUs (AMD EPYC)."]}}